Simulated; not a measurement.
{"formula": "RbLuCdSe3", "space_group": "Cmcm", "property": "orbital make-up of the electronic states", "method": {"name": "r²SCAN+rVV10, with Löwdin's projections of the states", "program": "our DFT code", "known_error": "In our tests on 61 crystals, our DFT code and VASP agreed within 0.05 eV on a centre and 1 point on a share nine times in ten, but another choice of orbitals often changes a share by 10 to 60% of itself, and typically moves a centre by 0.1 eV, or by 0.3 for an early metal's d and 0.7 for a metal's p."}, "notes": ["Our DFT code projects the states on free atoms' orbitals, made orthogonal by Löwdin's method, and our own script averages over energy, so counts and shares are approximate.", "A shell's centre is the mean energy of the middle 80% of its filled states, over all its element's atoms, and its marks are the means around their 10% and 90% points. Its count includes its share of the bonds, so a formally empty shell has one too.", "In our tests against measurement (in arXiv:1505.05245 and arXiv:2007.11150), r²SCAN put the d states of Zn and Cd 1.6 to 3.2 eV too high.", "Energies are from the valence-band top, and states are counted down to −12 eV, or −17 for Rb 4p, Lu 5d, Cd 4d and Se 4p. A shell may have gaps between its marks, so its centre is a mean and needn't be a level. Weight in a distant band can pull a mark far out, and the centre too.", "The shares of the highest filled and the lowest empty state are means over any states that are degenerate with them. Those within 0.3 eV can differ, since a flatter band nearby can outweigh that state.", "The d shell of Lu is wide enough to take in part of the neighbours' states, so its weight in the filled states can be too high.", "r²SCAN puts Lu's filled 4f levels too high, so their centre is too shallow.", "These states are calculated without spin–orbit coupling, which would split Lu 4f, Rb 4p and Se 4p.", "The remaining notes are on the crystal's structure and ground state.", "The gap in r²SCAN+rVV10 is typically 20 to 30% too narrow, by our tests."], "caution": "Some of these results are doubtful; see the notes after them.", "structure": {"cell": {"a": 4.167, "b": 15.123, "c": 10.91}, "sites": [["Rb", "4c", 0, 0.2552, 0.25], ["Lu", "4a", 0, 0, 0], ["Cd", "4c", 0, 0.5433, 0.25], ["Se", "4c", 0, 0.9352, 0.25], ["Se", "8f", 0, 0.3752, 0.5423]], "relaxed_in": "r²SCAN+rVV10", "starting_structure": "a calculated one from the Open Quantum Materials Database"}, "values": {"filled_shells": {"Rb 4p": {"electrons_per_atom": 6.0, "centre_eV": -10.63, "lower_mark_eV": -10.8, "upper_mark_eV": -10.5}, "Lu 5d": {"electrons_per_atom": 1.9, "centre_eV": null, "lower_mark_eV": null, "upper_mark_eV": -1.2}, "Lu 4f": {"electrons_per_atom": 14.0, "centre_eV": -4.44, "lower_mark_eV": -4.5, "upper_mark_eV": -4.4}, "Cd 4d": {"electrons_per_atom": 10.0, "centre_eV": -8.19, "lower_mark_eV": -8.3, "upper_mark_eV": -8.0}, "Se 4p": {"electrons_per_atom": 4.9, "centre_eV": -1.83, "lower_mark_eV": -3.8, "upper_mark_eV": -0.6}}, "shares_within_0.3_eV_of_the_valence_band_top_percent": {"Se 4p": 94, "Cd 4d": 2, "Lu 5d": 1, "Lu 4f": 1, "the rest": 2}, "shares_within_0.3_eV_of_the_conduction_band_bottom_percent": {"Lu 5d": 45, "Se 4p": 11, "the rest": 44}, "shares_of_the_highest_filled_state_percent": {"Se 4p": 96, "Cd 4d": 2, "Lu 4f": 1, "the rest": 1}, "shares_of_the_lowest_empty_state_percent": {"Se 4p": 15, "Lu 5d": 3, "the rest": 82}}, "ground_state": {"method": "r²SCAN+rVV10", "program": "our DFT code", "energy_above_hull_meV_per_atom": 30, "magnetic_order": "none"}, "notes_on_the_results": {"notes": ["Part of Lu 5d lies far down, among the s bands, which pull its lower mark down to −12.1 eV, and can pull its centre too, which comes out at −3.40 eV, so neither is given as a value.", "The highest energy at which Rb 4p holds most of the states is −10.50 eV, and the next band begins 2.10 eV above that.", "The rest of the states lies in shells that aren't named, such as most elements' outer s, or in no orbital, as between the atoms. At the conduction-band bottom it is so large that the named shells are a poor description. Most metals' empty p shells aren't projected on, so their neighbours' counts and shares take in part of that weight."]}, "run_times": {"this_property": ["Our DFT code, r²SCAN+rVV10 single point with density of states (12 atoms, 108 k-points, 980-point k-mesh for the density of states): 67 s on 16 vCPUs (Intel Xeon)."]}}